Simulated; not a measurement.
{"formula": "RaCrTeO6", "space_group": "C2", "property": "refractive index and optical absorption", "method": {"name": "r²SCAN by independent particles, moved to HSE06's gap, without excitons, local fields, phonons or spin–orbit coupling", "program": "dft", "known_error": "We have no test on magnets, and in our tests on 54 other crystals with direct gaps over 1.2 eV, it missed the refractive index measured below the gap by 3% on average."}, "notes": ["The onsets share the error of HSE06's gap. In our tests on 44 magnetic insulators of 3d metals, HSE06 missed the measured gap, mostly an edge of absorption, by 0.7 eV on average, and was usually too wide.", "The remaining notes are on the crystal's structure and ground state.", "Nearly all the compounds of Ra from which the hull is built are copies of like elements' compounds, so a missing competing phase is likelier than usual.", "r²SCAN can choose the wrong magnetic order, or give one to a crystal that really has none."], "caution": "Some of these results are doubtful; see the notes after them.", "structure": {"cell": {"a": 5.231, "b": 8.843, "c": 5.957, "beta": 91.23}, "sites": [["Ra", "2a", 0, 0, 0], ["Cr", "2b", 0, 0.6733, 0.5], ["Te", "2b", 0, 0.3316, 0.5], ["O", "4c", 0.105, 0.4995, 0.6839], ["O", "4c", 0.1962, 0.1942, 0.6844], ["O", "4c", 0.1969, 0.7973, 0.6843]], "relaxed_in": "r²SCAN", "starting_structure": "a guess, made by putting other elements into another crystal's structure, with its cell estimated from like compounds, by learned potentials and a fit to DFT's volumes"}, "values": {"refractive_index_at_long_wavelengths": 1.92, "electronic_permittivity": 3.68, "refractive_index_at_589_nm": 1.97, "refractive_index_at_589_nm_by_polarisation": {"at 26° from c": 1.88, "at 11° from b": 1.99, "at 29° from a": 2.03}, "birefringence_at_long_wavelengths": 0.124, "birefringence_at_589_nm": 0.15, "abbe_number": 20, "onset_of_direct_absorption_at_1_per_μm_eV": 2.88, "onset_above_band_gap_eV": 0.02, "onset_of_direct_absorption_at_10_per_μm_eV": 4.38, "direct_absorption_at_589_nm_per_μm": 0, "efficiency_of_an_ideal_solar_cell_0.5_μm_thick_by_direct_absorption_percent": 4.1}, "ground_state": {"method": "r²SCAN", "program": "dft", "energy_above_hull_meV_per_atom": 46, "magnetic_order": "antiferromagnetic"}, "notes_on_the_results": {"notes": ["Every transition is moved up by 1.94 eV, which makes the least direct gap 2.87 eV, as in HSE06. That is also its band gap, to within 0.02 eV.", "The transition across r²SCAN's least direct gap is weak: its Kane energy 2|p|²/m is 0.02 eV, as a mean over polarisations. No transition at that point up to 3.0 eV higher has a mean Kane energy of 1 eV.", "Some polarisation reaches 1 per μm at 2.87 eV, and at 2.95 eV all of them do, a spread of 0.08 eV. The first polarisation lies at 19° from a and the last at 46° from c, 86° apart.", "Up to 10 eV, the mean ε₂, smoothed by 0.1 eV, has 5 peaks, of which the lowest in energy and the most prominent are 0.47 at 3.0 eV, 1.6 at 4.5 eV, 3.8 at 6.7 eV and 4.1 at 8.1 eV.", "Sunlight (AM1.5G) offers 2.7 mA/cm² above the band gap of 2.86 eV, of which a film 500 nm thick on a mirror, with no reflection at its front, absorbs 1.8. With only the radiative loss of a perfect absorber with that gap, a film's efficiency would be 4.1%. That is as uncertain as the absorption near the edge.", "The shift exceeds the gap that it corrects, so the strength of the absorption near the edge is uncertain. Where that absorption is strong, the index is uncertain too, even at long wavelengths. In a magnet one shift for all transitions is crude, and those within an ion's own shell, which colour many such crystals, are missing. If p, d or f levels of Te form a band edge, spin–orbit coupling mixes them, which can brighten a weak or forbidden transition, though not one that parity forbids, and can shrink the spread between polarisations.", "The remaining notes are on the crystal's structure and ground state.", "Without a U, the gap in r²SCAN of a compound with moments on an open d shell can be several times too narrow."]}, "run_times": {"this_property": ["HSE06 single point with band energies (18 atoms, 24 k-points, bands at 5 k-points, spin-polarised): 87 s on 32 vCPUs (Intel Xeon).", "r²SCAN single point with independent-particle optics, 2 runs (18 atoms, 150 k-points, spin-polarised): 2.8 min (1 k-point for the optics, 44 empty bands) and 33 min (78 empty bands, k·p interpolation between the k-points) on 16 vCPUs (Intel Xeon).", "Together these used 10 vCPU-hours."]}}